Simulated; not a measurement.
{"formula": "Ca2MgO3", "space_group": "P-3m1", "property": "point defect", "of": {"defect": "interstitial H"}, "method": {"name": "HSE06 supercell at one k-point, with the atoms held where r²SCAN left them after a search in PBEsol, and corrected for its size", "program": "VASP 6.6.1, with our DFT code for the band gap and the permittivities, and pydefect 0.10.1 for the correction", "known_error": "Hydrogen's levels were 0.09 eV from measured ones on average in eight semiconductors, though in wide gaps it came out deep where a shallow state is also seen."}, "notes": ["Charges from +1 to −1 were calculated, in a supercell of 54 atoms whose images lie 9.8 Å apart. There, at one mean-value k-point, away from Γ, VASP relaxed twelve defect structures with PBEsol, and then, with r²SCAN, the best at each charge that the defect held. A relaxation stops, often at its first step in the second functional, once it is predicted to gain under 4 meV more in the first or 8 meV in the second, and that gain is counted. One that runs out of steps may have up to 50 meV left. The size correction (after Kumagai and Oba) uses a static permittivity of 13.2 to 13.9 by axis.", "Only its likeliest places were calculated, so a lower one may have been missed. Only the nearest neighbours are listed, so longer bonds may be left out.", "The remaining notes are on the crystal's structure and ground state.", "The gap in r²SCAN is typically 20 to 30% too narrow, by our tests."], "caution": "Some of these results are doubtful; see the notes after them.", "structure": {"cell": {"a": 3.257, "c": 7.999}, "sites": [["Ca", "2d", "1/3", "2/3", 0.323], ["Mg", "1a", 0, 0, 0], ["O", "1b", 0, 0, 0.5], ["O", "2d", "1/3", "2/3", 0.8536]], "relaxed_in": "r²SCAN", "starting_structure": "a calculated one from the Open Quantum Materials Database"}, "values": {"host_band_gap_eV": 5.73, "stable_charges": [1, -1], "transition_levels": [{"charges": "+1/-1", "above_valence_band_eV": 4.0, "below_conduction_band_eV": 1.73}]}, "ground_state": {"method": "r²SCAN", "program": "our DFT code", "energy_above_hull_meV_per_atom": 80, "magnetic_order": "none"}, "notes_on_the_results": {"notes": ["VASP then ran HSE06 on three of the defect's structures and on the perfect cell, with the atoms held. Those are the states that were stable in r²SCAN or might become so, and the hybrid hasn't tested any other charge. The valence-band top is the perfect cell's highest level, moved by r²SCAN's step from its k-point to the true top, and the gap of 5.7 eV is HSE06's by our DFT code.", "As the Fermi level rises through the gap, the defect's charge goes from +1 to −1. (+1/−1) lies 4.00 eV above the valence-band top and 1.73 eV below the conduction-band bottom. It takes more than one electron at once (negative U), and there the charge 0 lies 1.40 eV higher.", "Counting from the valence-band top, the study from r²SCAN's energies, in the same gap, has (+1/−1) at 3.91 eV.", "At a charge of +1, it has 1 O at 1.00 Å. At a charge of −1, it has 1 Mg at 1.79 Å and 3 Ca at 1.96 to 1.98 Å.", "HSE06 often makes so wide a gap too narrow, by a few tenths of an eV or, in the widest, by over 2 eV, so levels may lie further from one edge or both than is given, and one just inside the true gap may be missed."]}, "run_times": {"this_property": ["Our DFT code, r²SCAN single point (6 atoms, 144 k-points): 2 s on 4 vCPUs (Intel Xeon 6975P-C).", "Our DFT code, HSE06 single point with band energies (6 atoms, 72 k-points, bands at 1 k-point): 7 s on 16 vCPUs (AMD EPYC).", "Our DFT code, r²SCAN single point with band energies (6 atoms, 243 k-points, bands at 4 k-points): 4 s on 4 vCPUs (Intel Xeon 6975P-C).", "Our DFT code, r²SCAN DFPT Γ-point phonons, permittivity and Born charges with their ground state (6 atoms, 144 k-points, further k-points of its own for the field's response): 19 s on 4 vCPUs (AMD EPYC).", "pydefect, finite-size charge corrections, 14 runs: 2 to 3 s each on 4 vCPUs (Intel Xeon), summing to 35 s.", "Its runs, timed or not, include those on the perfect crystal, and the semilocal search for the defect's structures."]}}